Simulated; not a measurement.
{"formula": "RbNaPaBr6", "space_group": "P-31c", "property": "refractive index and optical absorption", "method": {"name": "r²SCAN+rVV10 by independent particles, moved to HSE06's gap, without excitons, local fields, phonons or spin–orbit coupling", "program": "dft", "known_error": "We have no test on magnets, and in our tests on 54 other crystals with direct gaps over 1.2 eV, it missed the refractive index measured below the gap by 3% on average."}, "notes": ["Spin–orbit coupling, which is left out, splits a partly filled f shell, and may change the gap and this spectrum markedly.", "The onsets share the error of HSE06's gap. We have no test on such magnets, and in our tests on four magnetic dioxides of actinides HSE06 missed the measured gap by 0.3 eV on average.", "The remaining notes are on the crystal's structure and ground state.", "Few compounds of Pa have been made, so a missing competing phase is likelier than usual.", "A partly filled 5f shell has several states in r²SCAN, and a calculation can end in one that is up to 0.1 eV per atom above the lowest, with another gap and another ranking of the magnetic orders.", "r²SCAN puts the filled 5f levels of protactinium too high and the empty ones too low, so the real gap may be much wider than r²SCAN's, as it was by 1.5 to 2 eV in our tests of three dioxides.", "With spin–orbit coupling a gap in r²SCAN+rVV10 is usually too narrow, so it needn't be nearer the real one than the gap without.", "r²SCAN+rVV10 can choose the wrong magnetic order, or give one to a crystal that really has none."], "caution": "Some of these results are doubtful; see the notes after them.", "structure": {"cell": {"a": 7.472, "c": 14.128}, "sites": [["Rb", "2b", 0, 0, 0], ["Na", "2c", "1/3", "2/3", 0.25], ["Pa", "2d", "2/3", "1/3", 0.25], ["Br", "12i", 0.0131, 0.378, 0.6343]], "relaxed_in": "r²SCAN+rVV10", "starting_structure": "a calculated one from the Alexandria database"}, "values": {"refractive_index_at_long_wavelengths": 1.67, "electronic_permittivity": 2.77, "refractive_index_at_589_nm": 1.69, "birefringence_at_long_wavelengths": 0.004, "birefringence_at_589_nm": 0.004, "abbe_number": 39, "onset_of_direct_absorption_at_1_per_μm_eV": 4.78, "onset_above_band_gap_eV": 1.39, "onset_of_direct_absorption_at_10_per_μm_eV": 5.89, "direct_absorption_at_589_nm_per_μm": 0, "efficiency_of_an_ideal_solar_cell_0.5_μm_thick_by_direct_absorption_percent": 0.1}, "ground_state": {"method": "r²SCAN+rVV10", "program": "dft", "energy_above_hull_meV_per_atom": 25, "magnetic_order": "ferromagnetic", "kind_of_order_is_decided_in_this_method": false}, "notes_on_the_results": {"notes": ["Every transition is moved up by 2.13 eV, which makes the least direct gap 3.39 eV, as in HSE06. That is also its band gap.", "The transition across r²SCAN+rVV10's least direct gap, at Γ, is forbidden or nearly so: its Kane energy 2|p|²/m is under 0.01 eV. The first transition at that point whose mean Kane energy is 1 eV or more lies 2.90 eV higher.", "Direct absorption that is under 1 per μm, but can still matter in a thick piece, begins at the least direct gap of 3.39 eV.", "The polarisations' onsets lie close together: their spread, from where one reaches 1 per μm to where all do, is 0.02 eV.", "Up to 10 eV, the mean ε₂, smoothed by 0.1 eV, has peaks of 0.36 at 4.9 eV, 2.0 at 6.4 eV and 4.7 at 8.0 eV.", "The shift exceeds the gap that it corrects, so the strength of the absorption near the edge is uncertain. Where that absorption is strong, the index is uncertain too, even at long wavelengths. In a magnet one shift for all transitions is crude, and those within an ion's own shell, which colour many such crystals, are missing. With Pa, spin–orbit coupling could lower the edge by anything from almost nothing to about 1.2 eV, and no value from this spectrum is corrected for that. If p, d or f levels of Pa form a band edge, spin–orbit coupling mixes them, which can brighten a weak or forbidden transition, though not one that parity forbids. r²SCAN+rVV10 misplaces the f levels of Pa, so the transitions from or to them are unreliable.", "The remaining notes are on the crystal's structure and ground state.", "The ground state's moments on protactinium are the spins alone, without the orbital moments that spin–orbit coupling brings. The real moments on protactinium, and their order, may be quite different, or they may vanish.", "The magnetic order is undecided, since the lowest states are too close to rank with confidence. The spins lie 7.5 Å or more apart and hardly couple, so they would be paramagnetic at all but the lowest temperatures."]}, "run_times": {"this_property": ["HSE06 single point with band energies (18 atoms, 12 k-points, bands at 2 k-points, spin-polarised): 2.7 min on 16 vCPUs (Intel Xeon).", "HSE06 single point with band energies (18 atoms, 12 k-points, bands at 2 k-points, spin-polarised): 2.6 min on 32 vCPUs (Intel Xeon).", "PBEsol+U single point, 2 runs (18 atoms, 4 k-points, spin-polarised): 10 to 13 s each on 4 vCPUs (Intel Xeon).", "PBEsol+U search for the lowest filling of the orbitals (18 atoms, 4 k-points, spin-polarised, light settings): 28 s on 4 vCPUs (Intel Xeon).", "r²SCAN+rVV10 single point with independent-particle optics, 2 runs (18 atoms, 75 k-points, spin-polarised): 52 s (1 k-point for the optics, 56 empty bands) and 9.7 min (139 empty bands, k·p interpolation between the k-points) on 16 vCPUs (Intel Xeon).", "Together these used 5.0 vCPU-hours."]}}